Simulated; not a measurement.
{"formula": "Ca2RhSnGe", "space_group": "C2/m", "property": "Bader charges", "method": {"name": "r²SCAN, with Bader's analysis of the density", "program": "our DFT code", "known_error": "In our tests on over 100 crystals, our DFT code's and VASP's mean charges of an element differed by 0.01 e in the median, and by about 0.3 e at most, in perchlorates, where our DFT code's match a calculation with all the electrons."}, "notes": ["A Bader charge is not an oxidation state: in a salt it's usually smaller, and in an alloy it also counts how the atoms share the space.", "Our own script averages the atoms' charges, and gives any maximum of the density on a bond between two like atoms of a non-metal or metalloid to those atoms.", "Electrons between the atoms, as in an electride, count as an atom's unless the density has a maximum there.", "The values leave out spin–orbit coupling."], "structure": {"cell": {"a": 11.217, "b": 4.425, "c": 10.855, "beta": 119.25}, "sites": [["Ca", "4i", 0.001, 0, 0.1613], ["Ca", "4i", 0.1897, 0, 0.6165], ["Rh", "4i", 0.269, 0, 0.1129], ["Sn", "4i", 0.4902, 0, 0.6298], ["Ge", "4i", 0.3419, 0, 0.9337]], "relaxed_in": "r²SCAN", "starting_structure": "a calculated one from the Open Quantum Materials Database"}, "values": {"mean_charges_e": {"Ca": 1.36, "Rh": -0.99, "Sn": -1.31, "Ge": -0.43}, "mean_basin_volumes_Å3": {"Ca": 14.8, "Rh": 24.6, "Sn": 40.5, "Ge": 22.8}}, "ground_state": {"method": "r²SCAN", "program": "our DFT code", "energy_above_hull_meV_per_atom": 35, "magnetic_order": "none"}, "run_times": {"this_property": ["Our DFT code, r²SCAN single point with Bader charges (10 atoms, 432 k-points): 19 s on 16 vCPUs (AMD EPYC)."]}}